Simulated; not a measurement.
{"material": "amorphous B₀.₅Ti₀.₅O₁.₅N₀.₁₇ on 4H-SiC", "family": "amorphous insulators on GaN and silicon carbide", "design": {"channel": "4H-SiC", "host": "B", "guest": "Ti", "share": 0.5, "nitrogen": 0.1}, "what": "one cell of amorphous B₀.₅Ti₀.₅O₁.₅N₀.₁₇", "formula": "Ti22B22N8O65", "method": "Quenched from the melt with the learned potential PET-MAD, which also gave the vibrations, and relaxed with its cell in r²SCAN (our DFT code). The gap with vibrations is from one snapshot, so its difference from the gap at rest is noisy. A gap is at Γ. It passes over one filled level for every 20 anions, and up to as many empty ones that are spread over fewer than ten atoms. The optical permittivity is from r²SCAN in VASP.", "check_against_measurements": {"summary": "Barriers for holes were compared with 18 photoemission values from three groups, mostly of simple oxides on GaN. A change of insulator within one group's values was 0.63 eV off, against 1.03 eV for predicting no change, but among the metal oxides alone it was hardly better than predicting no change. Barriers for electrons failed the same check (1.6 eV off, no better than no change), and oxynitrides, the interface's own dipole and the other properties are unchecked.", "properties": {"barrier for holes": {"bar": "missed, with an error in a change of 0.63 eV, where 0.5 was allowed and predicting no change gives 1.03", "least_change_taken_as_resolved": "0.65 eV"}}, "failed": {"barrier for electrons": "an error in a change of 1.63 eV, against a bar of 0.50 and 1.60 for predicting no change"}}, "known_limit": "Against 12 measured cases on GaN and SiC, ten of this method's conduction edges were within about 0.8 eV, as often high as low. MgO's was about 3 eV too low, and that of an oxide of Al and Ti 1.5 eV too high. So a change in the barrier for electrons between insulators was no better than predicting none.", "caveats": ["By our own rule, a cell is partly crystallised if its cations' strongest Bragg peak is over half a perfect crystal's. Glassy ones have 0.15 to 0.4 of it, and some lie between.", "The hybrid's gaps of these glasses can miss those of real films by about 2 eV either way. Silica's is 9.9 eV against a measured 8.9 (Afanas'ev and Stesmans, 2000), and MgO's barriers on GaN are 2.3 eV for holes and 0.1 for electrons, against a measured 1.2 and 2.8 (Supardan and colleagues, 2019)."], "quench_ps": 13.8, "partly_crystallised": false, "density_g_cm3": 2.623, "optical_permittivity_zz": 3.725, "gap_ev": {"r2scan": 3.059, "hse06": 4.139, "dielectric_dependent_pbe0": 5.073, "dielectric_dependent_pbe0_with_vibrations": 4.883}, "cations": {"B": {"anions_around": 2.955, "median_bond_angstrom": 1.374}, "Ti": {"anions_around": 5.273, "median_bond_angstrom": 1.911}}, "largest_force_left_ev_angstrom": 0.047, "structure_from_learned_potential": {"lattice_angstrom": [[11.652, 0.0, 0.0], [0.0, 11.652, 0.0], [0.0, 0.0, 11.652]], "sites_fractional": [["O", 0.1903, 0.6764, 0.4151], ["O", 0.2921, 0.3605, 0.5263], ["O", 0.0679, 0.4596, 0.4179], ["O", 0.1433, 0.0983, 0.0115], ["B", 0.1908, 0.0578, 0.906], ["B", 0.7279, 0.6261, 0.445], ["B", 0.3399, 0.4509, 0.4666], ["Ti", 0.6042, 0.132, 0.465], ["O", 0.0113, 0.8196, 0.1121], ["O", 0.8691, 0.722, 0.9356], ["O", 0.5049, 0.7102, 0.1283], ["Ti", 0.5987, 0.2224, 0.9406], ["Ti", 0.8104, 0.5815, 0.9023], ["O", 0.7068, 0.3468, 0.2075], ["B", 0.8468, 0.3606, 0.6201], ["Ti", 0.8334, 0.2295, 0.2787], ["B", 0.8546, 0.9369, 0.6598], ["O", 0.5056, 0.3907, 0.2159], ["O", 0.4363, 0.791, 0.9019], ["B", 0.187, 0.1512, 0.1136], ["O", 0.1622, 0.217, 0.4022], ["B", 0.8055, 0.1468, 0.63], ["O", 0.1678, 0.8342, 0.582], ["B", 0.1764, 0.1076, 0.6893], ["O", 0.0882, 0.02, 0.431], ["O", 0.5319, 0.5714, 0.3107], ["B", 0.3891, 0.0925, 0.7066], ["O", 0.1406, 0.4945, 0.8383], ["O", 0.7484, 0.4089, 0.6486], ["O", 0.7936, 0.907, 0.7533], ["O", 0.0978, 0.2, 0.1694], ["O", 0.4997, 0.2999, 0.8496], ["O", 0.6981, 0.1455, 0.5928], ["B", 0.0356, 0.4482, 0.5313], ["O", 0.0379, 0.3298, 0.7908], ["O", 0.2809, 0.5959, 0.9429], ["N", 0.6451, 0.6177, 0.9487], ["O", 0.4684, 0.2189, 0.4716], ["O", 0.504, 0.5876, 0.7924], ["Ti", 0.9796, 0.1849, 0.0412], ["Ti", 0.4339, 0.9532, 0.9123], ["Ti", 0.604, 0.7013, 0.2522], ["O", 0.9546, 0.6776, 0.5129], ["Ti", 0.3214, 0.1979, 0.5054], ["N", 0.7118, 0.5872, 0.546], ["O", 0.094, 0.5684, 0.0213], ["O", 0.35, 0.3986, 0.7523], ["O", 0.9947, 0.6129, 0.2375], ["Ti", 0.009, 0.5022, 0.1317], ["O", 0.7146, 0.1662, 0.3583], ["Ti", 0.7422, 0.977, 0.8858], ["B", 0.477, 0.4717, 0.2975], ["Ti", 0.2707, 0.7203, 0.544], ["O", 0.1342, 0.4228, 0.2003], ["N", 0.9989, 0.8292, 0.3921], ["O", 0.9286, 0.4058, 0.5517], ["O", 0.9323, 0.4984, 0.8357], ["O", 0.8367, 0.946, 0.007], ["Ti", 0.2422, 0.9576, 0.518], ["B", 0.0743, 0.1383, 0.4026], ["N", 0.2853, 0.0653, 0.6374], ["Ti", 0.8625, 0.8057, 0.0639], ["O", 0.6147, 0.9025, 0.9334], ["B", 0.053, 0.9289, 0.3528], ["O", 0.5629, 0.2319, 0.1116], ["O", 0.501, 0.0547, 0.2684], ["O", 0.2989, 0.154, 0.1416], ["O", 0.7428, 0.6666, 0.343], ["Ti", 0.8116, 0.3582, 0.0759], ["O", 0.107, 0.4827, 0.6158], ["N", 0.716, 0.5744, 0.7628], ["O", 0.3199, 0.0584, 0.4202], ["Ti", 0.4535, 0.9315, 0.3662], ["B", 0.4185, 0.3072, 0.7671], ["O", 0.716, 0.7665, 0.1264], ["O", 0.4019, 0.2117, 0.6939], ["B", 0.0316, 0.4426, 0.8231], ["O", 0.9712, 0.3382, 0.0256], ["O", 0.9252, 0.3697, 0.2497], ["N", 0.8482, 0.1847, 0.1301], ["O", 0.3337, 0.8815, 0.268], ["O", 0.8956, 0.8648, 0.58], ["B", 0.3149, 0.8915, 0.1554], ["B", 0.7239, 0.5284, 0.6479], ["Ti", 0.001, 0.185, 0.7605], ["B", 0.6159, 0.593, 0.8295], ["B", 0.593, 0.325, 0.181], ["B", 0.1054, 0.872, 0.1538], ["O", 0.0943, 0.9484, 0.2451], ["O", 0.8662, 0.2463, 0.6563], ["O", 0.1017, 0.1635, 0.6204], ["Ti", 0.5922, 0.7508, 0.0102], ["B", 0.1726, 0.5549, 0.9363], ["O", 0.9702, 0.1795, 0.365], ["O", 0.5529, 0.8175, 0.3351], ["Ti", 0.2555, 0.4955, 0.6676], ["O", 0.8498, 0.5131, 0.0625], ["N", 0.1401, 0.0984, 0.8045], ["O", 0.3371, 0.5509, 0.5283], ["O", 0.2117, 0.8595, 0.1055], ["O", 0.4543, 0.0198, 0.7644], ["B", 0.9476, 0.7959, 0.5007], ["Ti", 0.3734, 0.6604, 0.8336], ["O", 0.9337, 0.1389, 0.8929], ["O", 0.7103, 0.3369, 0.9649], ["O", 0.6909, 0.1228, 0.8661], ["Ti", 0.0417, 0.6613, 0.3801], ["O", 0.384, 0.4361, 0.3611], ["O", 0.2813, 0.9862, 0.9051], ["Ti", 0.4467, 0.1012, 0.1336], ["Ti", 0.0732, 0.3365, 0.3055], ["O", 0.4928, 0.0948, 0.9769], ["O", 0.3598, 0.8481, 0.496], ["O", 0.8792, 0.056, 0.6501], ["O", 0.551, 0.9936, 0.4823], ["O", 0.4003, 0.9434, 0.0877], ["N", 0.2795, 0.6532, 0.7022]]}, "structure_after_r2scan": {"lattice_angstrom": [[11.402, 0.078, -0.02], [0.078, 11.525, 0.138], [-0.02, 0.138, 11.77]], "sites_fractional": [["O", 0.1869, 0.6818, 0.4122], ["O", 0.2816, 0.3613, 0.5212], ["O", 0.0576, 0.4654, 0.4179], ["O", 0.1567, 0.1154, 0.0196], ["B", 0.2063, 0.0825, 0.9145], ["B", 0.7335, 0.6021, 0.4501], ["B", 0.3281, 0.4572, 0.4668], ["Ti", 0.5904, 0.1344, 0.4345], ["O", 0.0205, 0.8186, 0.1094], ["O", 0.8609, 0.7418, 0.9336], ["O", 0.5084, 0.7105, 0.1353], ["Ti", 0.6014, 0.2252, 0.9417], ["Ti", 0.8124, 0.5944, 0.9013], ["O", 0.7047, 0.3552, 0.2049], ["B", 0.8576, 0.337, 0.6296], ["Ti", 0.8262, 0.2325, 0.2726], ["B", 0.8448, 0.938, 0.6402], ["O", 0.4965, 0.385, 0.2263], ["O", 0.4368, 0.7948, 0.9077], ["B", 0.1946, 0.1582, 0.1254], ["O", 0.151, 0.2163, 0.4188], ["B", 0.7817, 0.1441, 0.5937], ["O", 0.1535, 0.8336, 0.5805], ["B", 0.1767, 0.098, 0.7023], ["O", 0.0778, 0.0176, 0.4283], ["O", 0.5342, 0.567, 0.3128], ["B", 0.3955, 0.0951, 0.7003], ["O", 0.1462, 0.4763, 0.8365], ["O", 0.7765, 0.4008, 0.6794], ["O", 0.8275, 0.9433, 0.7555], ["O", 0.1001, 0.2007, 0.1805], ["O", 0.5036, 0.2908, 0.8376], ["O", 0.6839, 0.1936, 0.5506], ["B", 0.0298, 0.4439, 0.5309], ["O", 0.0111, 0.3354, 0.7772], ["O", 0.2938, 0.5768, 0.9336], ["N", 0.6406, 0.626, 0.9417], ["O", 0.458, 0.231, 0.44], ["O", 0.5055, 0.5979, 0.7795], ["Ti", 0.9851, 0.1894, 0.0466], ["Ti", 0.4414, 0.9587, 0.9142], ["Ti", 0.6095, 0.6987, 0.2592], ["O", 0.9473, 0.6661, 0.5076], ["Ti", 0.3208, 0.2016, 0.5001], ["N", 0.7152, 0.5561, 0.5485], ["O", 0.1051, 0.56, 0.016], ["O", 0.3575, 0.398, 0.738], ["O", 0.9978, 0.6189, 0.2298], ["Ti", 0.015, 0.5055, 0.1316], ["O", 0.7108, 0.1495, 0.3302], ["Ti", 0.7582, 0.9816, 0.8899], ["B", 0.4693, 0.4726, 0.3006], ["Ti", 0.2613, 0.7214, 0.5459], ["O", 0.1404, 0.4234, 0.2074], ["N", 0.9847, 0.8274, 0.3945], ["O", 0.9371, 0.3723, 0.5504], ["O", 0.9406, 0.5186, 0.8384], ["O", 0.8374, 0.9549, 0.0239], ["Ti", 0.2285, 0.9635, 0.5268], ["B", 0.0638, 0.1367, 0.4044], ["N", 0.2844, 0.068, 0.6422], ["Ti", 0.8663, 0.8085, 0.0689], ["O", 0.624, 0.9042, 0.9301], ["B", 0.0459, 0.9236, 0.354], ["O", 0.5628, 0.2362, 0.1134], ["O", 0.5065, 0.0548, 0.2826], ["O", 0.308, 0.1583, 0.1573], ["O", 0.7474, 0.6477, 0.3493], ["Ti", 0.8127, 0.367, 0.0736], ["O", 0.0974, 0.4875, 0.6142], ["N", 0.7219, 0.5801, 0.762], ["O", 0.3118, 0.0554, 0.4247], ["Ti", 0.4533, 0.924, 0.3817], ["B", 0.4275, 0.3045, 0.7501], ["O", 0.7204, 0.7641, 0.1337], ["O", 0.4169, 0.2128, 0.6714], ["B", 0.0274, 0.4444, 0.818], ["O", 0.9759, 0.3414, 0.0198], ["O", 0.9261, 0.3782, 0.2406], ["N", 0.8477, 0.1902, 0.1263], ["O", 0.3436, 0.8796, 0.2735], ["O", 0.8889, 0.8407, 0.5933], ["B", 0.3272, 0.8893, 0.1612], ["B", 0.7383, 0.5165, 0.6582], ["Ti", 0.0001, 0.1806, 0.7713], ["B", 0.6175, 0.6016, 0.8225], ["B", 0.5888, 0.3284, 0.183], ["B", 0.1141, 0.8673, 0.1574], ["O", 0.0992, 0.9372, 0.251], ["O", 0.86, 0.2138, 0.6542], ["O", 0.0733, 0.0974, 0.6436], ["Ti", 0.5945, 0.7547, 0.0149], ["B", 0.1816, 0.5394, 0.9315], ["O", 0.9614, 0.1831, 0.362], ["O", 0.5598, 0.8135, 0.3486], ["Ti", 0.2476, 0.4975, 0.6729], ["O", 0.8542, 0.5225, 0.0572], ["N", 0.1642, 0.1379, 0.815], ["O", 0.3286, 0.5531, 0.5335], ["O", 0.2236, 0.8574, 0.1109], ["O", 0.4601, 0.0253, 0.7667], ["B", 0.9375, 0.7869, 0.5027], ["Ti", 0.3744, 0.6661, 0.832], ["O", 0.9422, 0.1291, 0.902], ["O", 0.7078, 0.3472, 0.9663], ["O", 0.7002, 0.1278, 0.8735], ["Ti", 0.0366, 0.6591, 0.3776], ["O", 0.3681, 0.4512, 0.3597], ["O", 0.2865, 0.9957, 0.9132], ["Ti", 0.4562, 0.1, 0.1426], ["Ti", 0.0694, 0.3398, 0.3097], ["O", 0.5006, 0.0965, 0.9842], ["O", 0.3536, 0.8499, 0.5059], ["O", 0.8129, 0.0321, 0.5734], ["O", 0.5441, 0.0016, 0.4935], ["O", 0.4144, 0.9432, 0.0952], ["N", 0.2723, 0.6565, 0.7061]]}, "run_times": ["r²SCAN and HSE06 on the channel's crystal in our DFT code (8 atoms): 8 s on 16 vCPUs (Intel Xeon).", "melt, quench and vibrations of the glass with PET-MAD, 6 runs (117 atoms): 2,244 to 2,780 s each on 4 vCPUs (AMD EPYC).", "r²SCAN relaxation of the glass in our DFT code, 6 runs (117 atoms): 202 to 978 s each on 16 vCPUs (AMD EPYC, Intel Xeon).", "levels of the glass in our DFT code, once with HSE06 and twice with dielectric-dependent PBE0, 6 runs (117 atoms): 269 to 354 s each on 16 vCPUs (AMD EPYC).", "melt and quench of the insulator on the channel with PET-MAD, 10 runs (286 atoms): 1,189 to 1,949 s each on 16 vCPUs (AMD EPYC).", "r²SCAN relaxation of the stack in our DFT code, 10 runs (382 atoms): 259 to 404 s each on 16 vCPUs (AMD EPYC, Intel Xeon)."]}